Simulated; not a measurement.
{"formula": "BaNbF6", "space_group": "C2/m", "property": "magnetic ordering temperature, exchange couplings and magnons", "method": {"name": "r²SCAN fit to collinear orders' energies, with a classical Monte Carlo", "program": "The DFT code and UppASD 6.0.2", "known_error": "On insulators in our tests, it came within a quarter of the measured ordering temperature for 8 of 17, and was mostly too high."}, "notes": ["These values belong to the calculated collinear order, which may well not be the real one, and another order would have others.", "The couplings are from the energies of collinear orders, with the relaxed crystal held. 20 runs were made, in cells of up to 32 atoms. The k-meshes have 40 to 96 points.", "The model leaves out anisotropy, which can hold a collinear order against a small gain.", "The Curie–Weiss temperature is much rougher than an ordering temperature, and can have the wrong sign where couplings compete.", "A coupling's neighbours are the number of such pairs that an atom of its first site has, on average.", "With the same couplings, quantum spins S would have mean-field and Curie–Weiss temperatures (S + 1)/S times as large as these classical ones.", "The remaining notes are on the crystal's structure and ground state.", "r²SCAN can choose the wrong magnetic order, or give one to a crystal that really has none."], "caution": "Some of these results are doubtful; see the notes after them.", "values": {"curie_temperature_K": null, "mean_field_temperature_K": null, "curie_weiss_temperature_K": -0.57, "model_keeps_the_order": false, "magnon_bandwidth_meV": null, "mean_spins_with_what_they_induce_μB": {"Nb": 1.0}, "chief_couplings": [{"pair": "Nb–Nb", "distance_Å": 4.82, "neighbours": 2, "J_meV": -0.11}, {"pair": "Nb–Nb", "distance_Å": 5.09, "neighbours": 4, "J_meV": 0.02}, {"pair": "Nb–Nb", "distance_Å": 6.72, "neighbours": 2, "J_meV": 0.01}, {"pair": "Nb–Nb", "distance_Å": 7.49, "neighbours": 2, "J_meV": -0.01}, {"pair": "Nb–Nb", "distance_Å": 7.65, "neighbours": 2, "J_meV": -0.01}]}, "structure": {"cell": {"a": 6.718, "b": 7.646, "c": 4.822, "beta": 100.92}, "sites": [["Ba", "2a", 0, 0, 0], ["Nb", "2d", 0, 0.5, 0.5], ["F", "4i", 0.2131, 0, 0.5624], ["F", "8j", 0.1041, 0.317, 0.7775]], "relaxed_in": "r²SCAN", "starting_structure": "a calculated one from the Open Quantum Materials Database"}, "ground_state": {"method": "r²SCAN", "program": "dft", "energy_above_hull_meV_per_atom": 39, "magnetic_order": "ferromagnetic", "kind_of_order_is_decided_in_this_method": false}, "notes_on_the_results": {"notes": ["They are fitted to E = −Σ J e·e over pairs of unit vectors, so a positive J favours parallel spins. There are 7 couplings, out to 7.6 Å, which take in those of longer bonds. Of the couplings, 2 are too small to tell from none, and taken as none. The fit misses the energies by 0.00 meV per spin, where those energies span 0.31 meV per spin. One of the orders lies 0.23 meV per spin below the calculated order.", "All of one atom's couplings add up to: Nb −0.15 meV.", "Cooled in UppASD, the model ends in another collinear order, 0.23 meV per spin below this order. In that state the Nb–Nb pairs at 4.82 Å that are parallel in this order have a mean cosine of −1.00, and the Nb–Nb pairs at 7.49 Å that are parallel in this order have a mean cosine of −1.00.", "In a classical Monte Carlo (UppASD) the cooled state orders at 0.76 K, against 1.2 K in mean field. Since that state isn't the collinear order that was calculated, neither of its temperatures is given as a value.", "The remaining notes are on the crystal's structure and ground state.", "The magnetic order is undecided, since the lowest states are too close to rank with confidence.", "The gap depends on the order: in r²SCAN and on the same k-points, another state, with opposed spins and no net moment, has a gap that is 0.09 eV wider.", "Without a U, the gap in r²SCAN of a compound with moments on an open d shell can be several times too narrow."]}, "run_times": {"this_property": ["r²SCAN single point, 20 runs (spin-polarised): from 9 s (16 atoms, 84 k-points) to 29 s (32 atoms, 40 k-points) on 16 vCPUs, summing to 5.4 min.", "UppASD, classical Heisenberg Monte Carlo temperature scan with the model's ground state (1 spin and 6 couplings per cell, supercells of some thousands of spins): 24 s on 16 vCPUs (AMD EPYC).", "Together these used 93 vCPU-minutes."]}}